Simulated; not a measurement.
{"formula": "BaCaMgF6", "space_group": "P-31c", "property": "phonon spectrum", "method": {"name": "harmonic phonons by finite displacements in r²SCAN", "program": "Our DFT code for the forces and phonopy 4.13 for the interpolation, with our own scripts for the force constants and sums", "known_error": "In our tests of r²SCAN, 11 of 136 crystals with a measured structure had an imaginary mode, and in 7 crystals whose lowest mode was at 20i to 73i cm⁻¹, VASP's lay within 9 cm⁻¹ of it."}, "notes": ["The force constants are from frozen waves at 4 distinct wavevectors, on a superlattice that is at least 11 Å across.", "The LO–TO splitting is from Born charges and ε∞ found by perturbation theory in our DFT code with r²SCAN.", "The optical frequencies at Γ are without the shift of the longitudinal modes.", "The zone's boundary is listed only where a wave doubles the cell.", "The dispersion's lines are in the reciprocal axes of the conventional cell, and run from Γ up to the wave that doubles the primitive cell. A point with * is interpolated, which is least sure for the lowest branches, and can make a real mode imaginary. At ζ = 0 the longitudinal modes have their shift for that direction.", "A negative frequency is an imaginary one.", "The remaining notes are on the crystal's structure and ground state.", "The gap of a halide in r²SCAN is typically 25 to 35% too narrow, by our tests."], "caution": "Some of these results are doubtful; see the notes after them.", "structure": {"cell": {"a": 5.649, "c": 10.852}, "sites": [["Ba", "2b", 0, 0, 0], ["Ca", "2c", "1/3", "2/3", 0.25], ["Mg", "2d", "2/3", "1/3", 0.25], ["F", "12i", 0.0322, 0.3843, 0.6464]], "relaxed_in": "r²SCAN", "starting_structure": "a calculated one from the Alexandria database"}, "values": {"has_imaginary_modes": true, "most_imaginary_frequency_cm-1": -27, "most_imaginary_at": "M", "highest_frequency_cm-1": 512, "optical_frequencies_at_gamma_cm-1": [46, 81, 81, 84, 84, 90, 92, 92, 115, 115, 116, 116, 122, 136, 157, 174, 198, 198, 198, 208, 208, 228, 238, 276, 276, 284, 284, 291, 291, 296, 296, 314, 314, 316, 316, 352, 359, 363, 363, 367, 367, 372, 377, 403, 414, 416, 417, 417, 423, 423, 508], "highest_longitudinal_frequency_at_gamma_cm-1": 512, "frequencies_at_zone_boundary_cm-1": {"M": [-27, 35, 45, 59, 70, 73, 74, 84, 90, 93, 114, 114, 117, 121, 137, 149, 152, 177, 178, 180, 186, 192, 200, 202, 227, 231, 252, 253, 275, 285, 286, 293, 294, 294, 309, 329, 336, 336, 346, 354, 365, 371, 379, 380, 386, 397, 406, 409, 422, 429, 430, 436, 456, 496], "L": [32, 32, 54, 54, 61, 61, 77, 77, 91, 91, 117, 117, 119, 119, 143, 143, 162, 162, 178, 178, 188, 188, 205, 205, 230, 230, 252, 252, 285, 285, 286, 286, 294, 294, 317, 317, 337, 337, 350, 350, 366, 366, 380, 380, 394, 394, 403, 403, 429, 429, 431, 431, 477, 477], "A": [46, 46, 46, 46, 61, 61, 100, 100, 100, 100, 103, 103, 111, 111, 111, 111, 151, 151, 187, 187, 203, 203, 203, 203, 242, 242, 280, 280, 280, 280, 293, 293, 293, 293, 315, 315, 315, 315, 359, 359, 365, 365, 365, 365, 374, 374, 415, 415, 420, 420, 420, 420, 510, 510]}, "dispersion_cm-1": {"(ζ, 0, 0)": {"ζ = 0": [0, 0, 0, 46, 81, 82, 84, 84, 90, 92, 96, 115, 116, 116, 122, 136, 138, 157, 174, 198, 199, 203, 208, 208, 228, 238, 276, 279, 284, 284, 291, 296, 296, 301, 314, 315, 316, 316, 352, 359, 363, 367, 367, 372, 377, 397, 403, 414, 416, 417, 423, 423, 508, 512], "ζ = 1/4*": [17, 41, 54, 63, 69, 71, 77, 79, 86, 93, 105, 111, 116, 122, 129, 141, 144, 152, 163, 184, 197, 203, 213, 217, 231, 236, 265, 274, 276, 285, 285, 286, 291, 293, 311, 320, 326, 328, 349, 357, 366, 367, 368, 385, 386, 394, 400, 415, 421, 424, 426, 443, 469, 505], "ζ = 1/2": [-27, 35, 45, 59, 70, 73, 74, 84, 90, 93, 114, 114, 117, 121, 137, 149, 152, 177, 178, 180, 186, 192, 200, 202, 227, 231, 252, 253, 275, 285, 286, 293, 294, 294, 309, 329, 336, 336, 346, 354, 365, 371, 379, 380, 386, 397, 406, 409, 422, 429, 430, 436, 456, 496]}, "(ζ, ζ, 0)": {"ζ = 0": [0, 0, 0, 46, 81, 82, 84, 84, 90, 92, 96, 115, 116, 116, 122, 136, 138, 157, 174, 198, 199, 203, 208, 208, 228, 238, 276, 279, 284, 284, 291, 296, 296, 301, 314, 315, 316, 316, 352, 359, 363, 367, 367, 372, 377, 397, 403, 414, 416, 417, 423, 423, 508, 512], "ζ = 1/3*": [42, 42, 58, 58, 67, 67, 83, 86, 86, 87, 95, 104, 116, 119, 142, 142, 168, 168, 180, 180, 188, 188, 204, 208, 234, 234, 258, 258, 264, 272, 283, 285, 292, 292, 327, 327, 333, 333, 346, 358, 366, 373, 373, 387, 389, 389, 398, 398, 426, 426, 444, 454, 454, 482], "ζ = 1/2": [-27, 35, 45, 59, 70, 73, 74, 84, 90, 93, 114, 114, 117, 121, 137, 149, 152, 177, 178, 180, 186, 192, 200, 202, 227, 231, 252, 253, 275, 285, 286, 293, 294, 294, 309, 329, 336, 336, 346, 354, 365, 371, 379, 380, 386, 397, 406, 409, 422, 429, 430, 436, 456, 496]}, "(0, 0, ζ)": {"ζ = 0": [0, 0, 0, 81, 81, 84, 84, 90, 90, 92, 92, 115, 115, 116, 116, 122, 136, 160, 174, 198, 198, 199, 208, 208, 238, 243, 276, 276, 284, 284, 291, 291, 296, 296, 314, 314, 316, 316, 359, 360, 363, 363, 367, 367, 372, 377, 414, 416, 417, 417, 423, 423, 508, 511], "ζ = 1/4*": [23, 23, 32, 65, 65, 82, 93, 94, 94, 96, 96, 111, 111, 115, 115, 115, 142, 157, 178, 195, 200, 200, 206, 206, 239, 243, 277, 277, 283, 283, 292, 292, 295, 295, 314, 314, 316, 316, 359, 359, 364, 364, 367, 367, 372, 376, 414, 416, 418, 418, 422, 422, 509, 510], "ζ = 1/2": [46, 46, 46, 46, 61, 61, 100, 100, 100, 100, 103, 103, 111, 111, 111, 111, 151, 151, 187, 187, 203, 203, 203, 203, 242, 242, 280, 280, 280, 280, 293, 293, 293, 293, 315, 315, 315, 315, 359, 359, 365, 365, 365, 365, 374, 374, 415, 415, 420, 420, 420, 420, 510, 510]}}, "density_of_states": {"bin_width_cm-1": 40, "percent_of_modes": [2, 10, 12, 8, 7, 8, 6, 12, 8, 12, 10, 3, 2], "percent_imaginary": 0.1}, "mean_frequency_cm-1": null, "zero_point_energy_meV_per_atom": null, "vibrational_entropy_J_per_K_mol_atoms": null, "isochoric_heat_capacity_J_per_K_mol_atoms": null}, "ground_state": {"method": "r²SCAN", "program": "our DFT code", "energy_above_hull_meV_per_atom": 76, "magnetic_order": "none"}, "notes_on_the_results": {"notes": ["There are imaginary modes at 1 of the 4 wavevectors that were calculated. The lowest calculated mode is 27i cm⁻¹ at M. It has 55% of its kinetic energy on Ba, 32% on F and 11% on Ca, and moves the atoms mostly perpendicular to c. So the crystal would distort at 0 K, unless zero-point motion prevents it. Heat can make such a structure stable, which harmonic phonons can't show.", "The sums over the modes don't count as values, since they need every mode to be real. With every imaginary mode, which is 0.1% of all, taken as a real one of the same size, the sums over the zone give a mean frequency of 247 cm⁻¹, a zero-point energy of 45.9 meV per atom, and at 298 K an entropy of 27.3 and a heat capacity of 21.7 J/(K·mol of atoms). The lowest gap in the spectrum runs from 219 to 227 cm⁻¹."]}, "run_times": {"this_property": ["Our DFT code, r²SCAN single point (18 atoms, 4×4×4 k-mesh): 8 s on 4 vCPUs (AMD EPYC).", "Our DFT code, r²SCAN single point, 47 runs: from 6 s (18 atoms, 4×4×4 k-mesh) to 25 s (36 atoms, 32 k-points) on 16 vCPUs, summing to 11 min.", "Our DFT code, r²SCAN DFPT permittivity and Born charges with their ground state (18 atoms, 48 k-points, further k-points of its own for the field's response): 15 s on 16 vCPUs (AMD EPYC).", "phonopy, phonon spectrum and thermal properties from given force constants (18 atoms): 6 s on 4 vCPUs (AMD EPYC).", "phonopy, phonon density of states from given force constants (18 atoms): 4 s on 4 vCPUs (AMD EPYC).", "phonopy, phonon dispersion from given force constants (18 atoms): 2 s on 4 vCPUs (AMD EPYC).", "Together these used 3.1 vCPU-hours."]}}